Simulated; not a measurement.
{"formula": "SnSeS", "space_group": "P6_3mc", "property": "orbital make-up of the electronic states", "method": {"name": "r²SCAN+rVV10, with Löwdin's projections of the states", "program": "our DFT code", "known_error": "In our tests on 61 crystals, our DFT code and VASP agreed within 0.05 eV on a centre and 1 point on a share nine times in ten, but another choice of orbitals often changes a share by 10 to 60% of itself, and typically moves a centre by 0.1 eV, or by 0.3 for an early metal's d and 0.7 for a metal's p."}, "notes": ["Our DFT code projects the states on free atoms' orbitals, made orthogonal by Löwdin's method, and our own script averages over energy, so counts and shares are approximate.", "A shell's centre is the mean energy of the middle 80% of its filled states, over all its element's atoms, and its marks are the means around their 10% and 90% points. Its count includes its share of the bonds, so a formally empty shell has one too.", "Energies are from the valence-band top, and states are counted down to −17 eV. A shell may have gaps between its marks, so its centre is a mean and needn't be a level. Weight in a distant band can pull a mark far out, and the centre too.", "The shares of the highest filled and the lowest empty state are means over any states that are degenerate with them. Those within 0.3 eV can differ, since a flatter band nearby can outweigh that state.", "The rest of the states lies in shells that aren't named, such as most elements' outer s, or in no orbital, as between the atoms.", "These states are calculated without spin–orbit coupling, which would split Se 4p and Sn 5p.", "The remaining notes are on the crystal's structure and ground state.", "With spin–orbit coupling a gap in r²SCAN+rVV10 is usually too narrow, so it needn't be nearer the real one than the gap without."], "caution": "The crystal's structure or ground state is in some doubt; see the notes after the results.", "values": {"filled_shells": {"Sn 5s": {"electrons_per_atom": 1.2, "centre_eV": -7.52, "lower_mark_eV": -13.4, "upper_mark_eV": -5.3}, "Sn 5p": {"electrons_per_atom": 2.0, "centre_eV": null, "lower_mark_eV": null, "upper_mark_eV": -1.8}, "Se 4p": {"electrons_per_atom": 4.4, "centre_eV": -1.83, "lower_mark_eV": -5.2, "upper_mark_eV": -0.3}, "S 3p": {"electrons_per_atom": 4.5, "centre_eV": -2.22, "lower_mark_eV": -5.4, "upper_mark_eV": -0.5}}, "shares_within_0.3_eV_of_the_valence_band_top_percent": {"Se 4p": 65, "S 3p": 30, "Sn 5p": 3, "the rest": 2}, "shares_within_0.3_eV_of_the_conduction_band_bottom_percent": {"Sn 5s": 36, "Se 4p": 29, "S 3p": 25, "Sn 5p": 2, "the rest": 8}, "shares_of_the_highest_filled_state_percent": {"Se 4p": 76, "S 3p": 19, "Sn 5p": 3, "the rest": 2}, "shares_of_the_lowest_empty_state_percent": {"Sn 5s": 37, "Se 4p": 29, "S 3p": 23, "Sn 5p": 2, "the rest": 8}}, "structure": {"cell": {"a": 3.743, "c": 12.249}, "sites": [["Sn", "2b", "1/3", "2/3", 0], ["Se", "2b", "1/3", "2/3", 0.3701], ["S", "2a", 0, 0, 0.1184]], "relaxed_in": "r²SCAN+rVV10", "starting_structure": "a calculated one from the Open Quantum Materials Database"}, "ground_state": {"method": "r²SCAN+rVV10", "program": "our DFT code", "energy_above_hull_meV_per_atom": 15, "magnetic_order": "none"}, "notes_on_the_results": {"notes": ["Part of Sn 5p lies far down, among the s bands, which pull its lower mark down to −12.8 eV, and can pull its centre too, which comes out at −5.39 eV, so neither is given as a value.", "The remaining notes are on the crystal's structure and ground state.", "Another structure of this formula, one from OQMD in space group Pmn2_1, lies 10 meV per atom below the crystal.", "At its size, the gap in r²SCAN+rVV10 is typically 20 to 40% too narrow, by our tests, and can be under half the real one."]}, "run_times": {"this_property": ["Our DFT code, r²SCAN+rVV10 single point with density of states (6 atoms, 192 k-points, 1,445-point k-mesh for the density of states): 8 s on 16 vCPUs (AMD EPYC)."]}}